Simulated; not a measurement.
{"material": "amorphous La₀.₉Ga₀.₁O₁.₅ on SiGe", "family": "amorphous insulators on silicon, germanium and other cubic channels", "design": {"channel": "SiGe", "host": "La", "guest": "Ga", "share": 0.1, "nitrogen": 0}, "what": "one cell of amorphous La₀.₉Ga₀.₁O₁.₅", "formula": "Ga4La34O57", "method": "Quenched from the melt with the learned potential PET-MAD, which also gave the vibrations, and relaxed with its cell in r²SCAN (our DFT code). The gap with vibrations is from one snapshot, so its difference from the gap at rest is noisy. A gap is at Γ. It passes over one filled level for every 20 anions, and up to as many empty ones that are spread over fewer than ten atoms. The optical permittivity is from r²SCAN in VASP.", "check_against_measurements": {"summary": "This method failed its check, against internal photoemission from one group on 12 channels and photoemission from seven groups on silicon. Between channels, a change in the insulator's conduction edge over the channel's valence edge was 0.68 eV off (root mean square), where 0.5 was allowed and predicting no change gives 0.70. A change of insulator was 0.69 eV off for electrons, against 0.64, and 0.87 for holes, against 0.92. Without silica, both were about twice as far off as predicting no change. Against internal photoemission, the conduction edges of insulators other than silica lay 0.5 eV too low on silicon, on average, and 0.5 eV too high on germanium. Barriers for holes were 0.7 eV too high on average, and Al₂O₃'s and HfO₂'s on silicon 0.9 to 2.3 eV too high. Nine of the alloy channels weren't compared, SiGe among them. The channel's gap, which the barrier for electrons subtracts, is unchecked, as are the density, the permittivity and the bonds.", "properties": {}}, "caveats": ["By our own rule, a cell is partly crystallised if its cations' strongest Bragg peak is over half a perfect crystal's. Glassy ones have 0.15 to 0.4 of it, and some lie between.", "The hybrid's gaps of these glasses can miss those of real films by about 2 eV either way. Silica's is 9.9 eV against a measured 8.9 (Afanas'ev and Stesmans, 2000)."], "quench_ps": 14.1, "partly_crystallised": false, "density_g_cm3": 5.8, "optical_permittivity_zz": 3.94, "gap_ev": {"r2scan": 3.452, "hse06": 4.44, "dielectric_dependent_pbe0": 5.212, "dielectric_dependent_pbe0_with_vibrations": 4.815}, "cations": {"Ga": {"anions_around": 4.25, "median_bond_angstrom": 1.855}, "La": {"anions_around": 6.088, "median_bond_angstrom": 2.448}}, "largest_force_left_ev_angstrom": 0.049, "structure_from_learned_potential": {"lattice_angstrom": [[11.889, 0.0, 0.0], [0.0, 11.889, 0.0], [0.0, 0.0, 11.889]], "sites_fractional": [["O", 0.4263, 0.6259, 0.4783], ["La", 0.2454, 0.0321, 0.3449], ["La", 0.3704, 0.674, 0.9064], ["O", 0.5059, 0.3693, 0.8747], ["La", 0.7846, 0.8961, 0.0648], ["La", 0.0432, 0.0125, 0.5816], ["O", 0.9322, 0.3054, 0.2565], ["O", 0.9395, 0.8111, 0.4746], ["O", 0.7047, 0.4554, 0.1964], ["O", 0.4724, 0.3246, 0.202], ["La", 0.9515, 0.4253, 0.6524], ["O", 0.816, 0.054, 0.1973], ["La", 0.7316, 0.2173, 0.5564], ["O", 0.088, 0.402, 0.8139], ["La", 0.8336, 0.9632, 0.3768], ["La", 0.6955, 0.6542, 0.241], ["La", 0.6044, 0.9801, 0.5883], ["O", 0.3265, 0.5607, 0.7471], ["La", 0.6043, 0.1793, 0.8895], ["O", 0.9535, 0.9664, 0.9879], ["La", 0.3618, 0.819, 0.551], ["Ga", 0.5764, 0.6612, 0.5048], ["O", 0.1867, 0.2207, 0.2438], ["O", 0.7674, 0.7424, 0.8391], ["O", 0.1582, 0.6962, 0.898], ["O", 0.8988, 0.2995, 0.5054], ["O", 0.2224, 0.9174, 0.6612], ["O", 0.1994, 0.1493, 0.5022], ["La", 0.8145, 0.432, 0.3728], ["O", 0.6478, 0.0508, 0.3967], ["La", 0.0329, 0.6466, 0.4256], ["O", 0.0982, 0.443, 0.5134], ["O", 0.9793, 0.862, 0.7081], ["O", 0.6522, 0.5591, 0.4197], ["O", 0.6636, 0.269, 0.0555], ["O", 0.5639, 0.1491, 0.6816], ["O", 0.74, 0.3665, 0.6842], ["O", 0.9821, 0.1175, 0.7282], ["La", 0.9964, 0.1164, 0.1621], ["La", 0.2797, 0.5049, 0.5565], ["La", 0.1333, 0.7466, 0.7142], ["Ga", 0.0032, 0.6239, 0.1651], ["O", 0.1951, 0.0449, 0.9348], ["O", 0.9664, 0.7285, 0.0595], ["O", 0.2974, 0.475, 0.342], ["La", 0.5773, 0.4601, 0.7169], ["O", 0.0351, 0.4865, 0.0925], ["La", 0.3455, 0.9883, 0.8257], ["La", 0.3742, 0.1891, 0.5933], ["O", 0.135, 0.6527, 0.2437], ["O", 0.1681, 0.9902, 0.1695], ["O", 0.8974, 0.5987, 0.2762], ["O", 0.4996, 0.5922, 0.224], ["O", 0.5727, 0.623, 0.8656], ["O", 0.4426, 0.3799, 0.5693], ["La", 0.2112, 0.4076, 0.1591], ["La", 0.0712, 0.2698, 0.405], ["O", 0.7086, 0.0143, 0.9263], ["O", 0.6546, 0.3009, 0.3909], ["O", 0.2322, 0.2878, 0.0085], ["Ga", 0.617, 0.7573, 0.7634], ["O", 0.287, 0.2074, 0.7587], ["O", 0.9599, 0.2278, 0.0082], ["O", 0.3235, 0.8504, 0.9575], ["La", 0.0065, 0.5696, 0.9121], ["La", 0.4986, 0.4342, 0.3674], ["La", 0.8407, 0.7241, 0.6325], ["O", 0.6838, 0.7135, 0.0622], ["La", 0.311, 0.1248, 0.0866], ["O", 0.8834, 0.5558, 0.5191], ["O", 0.0176, 0.061, 0.3777], ["O", 0.7108, 0.8691, 0.6907], ["La", 0.088, 0.2001, 0.867], ["O", 0.8172, 0.0383, 0.5685], ["La", 0.1227, 0.8685, 0.0189], ["O", 0.431, 0.0715, 0.2424], ["La", 0.6193, 0.1888, 0.2333], ["O", 0.4766, 0.8285, 0.7388], ["O", 0.8071, 0.5104, 0.943], ["O", 0.572, 0.812, 0.4754], ["O", 0.3401, 0.8436, 0.3505], ["La", 0.8472, 0.3669, 0.0806], ["La", 0.8539, 0.98, 0.8003], ["La", 0.3276, 0.6602, 0.282], ["La", 0.3029, 0.3846, 0.8542], ["O", 0.4155, 0.0066, 0.5071], ["Ga", 0.7176, 0.6348, 0.9364], ["O", 0.7077, 0.8523, 0.2544], ["O", 0.6364, 0.6453, 0.6469], ["O", 0.339, 0.5105, 0.0272], ["O", 0.4476, 0.0998, 0.9502], ["La", 0.5395, 0.4429, 0.0687], ["O", 0.2006, 0.6893, 0.5317], ["La", 0.527, 0.9197, 0.3121], ["O", 0.9848, 0.6167, 0.7191]]}, "structure_after_r2scan": {"lattice_angstrom": [[11.508, 0.247, -0.473], [0.247, 12.021, -0.349], [-0.473, -0.349, 12.273]], "sites_fractional": [["O", 0.4337, 0.6377, 0.49], ["La", 0.2312, 0.0261, 0.3499], ["La", 0.3819, 0.6594, 0.9267], ["O", 0.51, 0.3766, 0.8686], ["La", 0.7762, 0.8888, 0.0587], ["La", 0.0364, 0.0007, 0.5913], ["O", 0.9203, 0.3007, 0.245], ["O", 0.9503, 0.8101, 0.4741], ["O", 0.6996, 0.453, 0.1972], ["O", 0.4482, 0.3185, 0.1978], ["La", 0.9652, 0.4354, 0.6461], ["O", 0.8139, 0.0475, 0.1996], ["La", 0.7577, 0.2131, 0.5516], ["O", 0.0757, 0.4031, 0.8205], ["La", 0.8394, 0.9474, 0.364], ["La", 0.6722, 0.6467, 0.2406], ["La", 0.6283, 0.9715, 0.5917], ["O", 0.3008, 0.5668, 0.7634], ["La", 0.5987, 0.1768, 0.892], ["O", 0.9537, 0.9567, 0.0022], ["La", 0.362, 0.8293, 0.5551], ["Ga", 0.5935, 0.6584, 0.5072], ["O", 0.1741, 0.2365, 0.2246], ["O", 0.7186, 0.7663, 0.8999], ["O", 0.1312, 0.6964, 0.9284], ["O", 0.9222, 0.2955, 0.4969], ["O", 0.2233, 0.9227, 0.6569], ["O", 0.2384, 0.1838, 0.4728], ["La", 0.8131, 0.4268, 0.3715], ["O", 0.6611, 0.0469, 0.3936], ["La", 0.0394, 0.6403, 0.4256], ["O", 0.1165, 0.4508, 0.5233], ["O", 0.9917, 0.8668, 0.7202], ["O", 0.6496, 0.5508, 0.412], ["O", 0.6629, 0.2644, 0.0578], ["O", 0.6034, 0.1502, 0.6777], ["O", 0.7693, 0.3727, 0.6687], ["O", 0.9748, 0.1206, 0.732], ["La", 0.9892, 0.1211, 0.1586], ["La", 0.2992, 0.5175, 0.5701], ["La", 0.1521, 0.7425, 0.7412], ["Ga", 0.9791, 0.6244, 0.1682], ["O", 0.1916, 0.0499, 0.936], ["O", 0.9031, 0.7157, 0.071], ["O", 0.2791, 0.4745, 0.3521], ["La", 0.6068, 0.4593, 0.7281], ["O", 0.0206, 0.4906, 0.0884], ["La", 0.3381, 0.0009, 0.8182], ["La", 0.4015, 0.1958, 0.5939], ["O", 0.1179, 0.6624, 0.2437], ["O", 0.185, 0.9998, 0.1656], ["O", 0.8863, 0.5912, 0.2777], ["O", 0.4742, 0.5749, 0.2396], ["O", 0.5525, 0.636, 0.8277], ["O", 0.4635, 0.3859, 0.5766], ["La", 0.2132, 0.4124, 0.1496], ["La", 0.0956, 0.2948, 0.3973], ["O", 0.7148, 0.0222, 0.9273], ["O", 0.6615, 0.2953, 0.3893], ["O", 0.2357, 0.2915, 0.9997], ["Ga", 0.6212, 0.7663, 0.7639], ["O", 0.3062, 0.202, 0.7492], ["O", 0.9439, 0.2211, 0.0038], ["O", 0.2982, 0.8324, 0.8892], ["La", 0.9813, 0.5813, 0.9141], ["La", 0.4915, 0.4227, 0.3666], ["La", 0.8536, 0.7365, 0.6189], ["O", 0.5806, 0.6339, 0.0559], ["La", 0.3201, 0.1374, 0.0965], ["O", 0.893, 0.5634, 0.5117], ["O", 0.036, 0.0399, 0.3795], ["O", 0.7359, 0.8639, 0.7159], ["La", 0.0762, 0.2143, 0.876], ["O", 0.8292, 0.0189, 0.5582], ["La", 0.1378, 0.8812, 0.0128], ["O", 0.469, 0.066, 0.2195], ["La", 0.637, 0.1749, 0.2286], ["O", 0.4955, 0.8589, 0.7123], ["O", 0.7724, 0.5081, 0.9254], ["O", 0.6206, 0.7998, 0.4654], ["O", 0.3346, 0.8458, 0.3563], ["La", 0.8401, 0.375, 0.0771], ["La", 0.8672, 0.9897, 0.8203], ["La", 0.315, 0.6588, 0.3034], ["La", 0.2975, 0.3837, 0.8502], ["O", 0.4331, 0.0079, 0.5071], ["Ga", 0.6759, 0.631, 0.9433], ["O", 0.6935, 0.8426, 0.2315], ["O", 0.6594, 0.6493, 0.649], ["O", 0.3298, 0.5041, 0.0185], ["O", 0.4471, 0.1002, 0.9564], ["La", 0.5279, 0.4303, 0.0755], ["O", 0.2044, 0.6937, 0.5493], ["La", 0.526, 0.9223, 0.3212], ["O", 0.9827, 0.6259, 0.7293]]}, "run_times": ["r²SCAN and HSE06 on the channel's crystal in our DFT code (8 atoms): 40 s on 16 vCPUs (AMD EPYC).", "melt, quench and vibrations of the glass with PET-MAD, 6 runs (95 atoms): 1,772 to 2,278 s each on 4 vCPUs (AMD EPYC, Intel Xeon).", "r²SCAN relaxation of the glass in our DFT code, 6 runs (95 atoms): 140 to 1,035 s each on 16 vCPUs (AMD EPYC).", "levels of the glass in our DFT code, once with HSE06 and twice with dielectric-dependent PBE0, 6 runs (95 atoms): 300 to 562 s each on 16 vCPUs (AMD EPYC, Intel Xeon).", "melt and quench of the insulator on the channel with PET-MAD, 10 runs (209 atoms): 500 to 1,359 s each on 16 vCPUs (AMD EPYC, Intel Xeon).", "r²SCAN relaxation of the stack in our DFT code, 10 runs (209 atoms): 167 to 677 s each on 16 vCPUs (AMD EPYC, Intel Xeon)."]}